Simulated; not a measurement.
{"property": "charge levels of a point defect", "host": "β-Ga₂O₃", "formula": "Ga2O3", "space_group": "C2/m", "defect": "Ca on a site of Ga", "symbol": "Ca_Ga", "method": "The defects' values and the gaps are calculated by DFT, and not measured. The main ones are the hybrid HSE06's, with PBE0's and r²SCAN's beside them where those were obtained. The program is the DFT code, a plane-wave PAW code, at 420 eV, with one mean-value k-point in each supercell. In every functional the cell is held at r²SCAN's lattice, and the host's sites and the distances between them are r²SCAN's. At each charge r²SCAN relaxed many starts in the small cell (sites, bonds made or broken, spins and random moves), and the best of those in the main cell. HSE06 then relaxed the best few at the charges that might be stable, with further starts where a carrier might settle on one atom. PBE0, whose gap is wider, relaxed HSE06's lowest states again. Charged cells have Kumagai and Oba's correction (Phys. Rev. B 89, 195205), by our own code, with the static permittivity. Band edges are the perfect crystal's in the same functional, a hybrid's from a coarse mesh plus r²SCAN's change to a fine one, and they aren't shifted to the measured gap. As a check of the size, r²SCAN's lowest structures were relaxed again in the large cell. There is no spin–orbit coupling, dispersion term or vibrational energy. Each run's spin is collinear and fixed. Open shells with no net spin were tried only on dangling bonds in a covalent crystal, or where some moments had turned over by themselves. Holes on separate anions were mostly tried only with parallel spins, so their net spin is undecided.", "known_error": "Against 60 measured levels of pairs, most of them in Si and none a deep one in an oxide, this method's HSE06 missed by 0.09 eV on average and by at most 0.42, so close levels or spins may be in the wrong order, and 14 of the 60 came out metastable or at or beyond a band's edge. Against 18 measured binding energies HSE06 missed by 0.21 eV on average and by at most 0.74, nearly always binding too strongly. Other functionals' values weren't checked against measurements. Levels in wide-gap oxides and nitrides are probably less sure, since they move with the share of exact exchange. The large cell moved about 95% of r²SCAN's levels and bindings by 0.09 eV or less, though it tends to move a layered host's further. Searching 61 defects again, with three times the random moves, found a lower state in HSE06 for 5 of them, by 0.2 to 0.5 eV, and at 7 of 183 stable charges.", "definitions": "Each charge has the lowest sites, shape and spin that were found for it, so a level may join states on unlike sites. Levels are thermodynamic. Stable charges, structures and unlabelled values are HSE06's. A level at or just beyond an edge is of a localised state, and may lie inside the real gap, above all where HSE06's is too narrow. Another functional's values are for the same charges, from its own valence band, and may lie outside its own gap. They're left out where no such state was obtained in it, or its lowest isn't counted. A state isn't counted if a carrier has over 30% of its weight spread on the far half of the atoms, so shallow, hydrogen-like levels are missing, and such a donor or acceptor shows as charged across the gap. Nor is one in which the host breaks down at an extreme charge, by joining its anions with more holes than the parts bring or by further atoms leaving their sites, though most that have a milder charge's shape do count, as do most pairs with v_O at +2. Such states weren't searched in full. A state's energy is its cell's less the perfect cell's, with its electrons exchanged at the valence band's top and no reservoir for its atoms. Its nearest atoms are in Å from its middle. An atom's moment is the spin in its share of the cell, which can be a neighbour's dangling bond's. A small v is a vacancy.", "band_gap_eV": {"HSE06": 4.18, "PBE0": 4.9, "r2SCAN": 3.03}, "stable_charges_in_HSE06": [1, 0, -1], "charge_transition_levels": [{"transition": "(+1/0)", "above_valence_band_eV": {"HSE06": 0.45, "PBE0": 0.83, "r2SCAN": -0.67, "r2SCAN_in_the_large_cell": -0.66}, "below_conduction_band_in_HSE06_eV": 3.74}, {"transition": "(0/-1)", "above_valence_band_eV": {"HSE06": 0.77, "PBE0": 1.15, "r2SCAN": 0.2, "r2SCAN_in_the_large_cell": 0.21}, "below_conduction_band_in_HSE06_eV": 3.42}], "states": [{"method": "HSE06", "charge": 1, "stable_for_fermi_levels_eV": [0.0, 0.45], "net_spin_μB": 2, "structure": "One Ca lies on a 6-fold site of Ga, with 6 O at 2.16 to 2.31 Å. Its largest moments, in μB, are 0.83 on O, 0.57 on O and 0.38 on O.", "energy_eV": {"HSE06": 1966.524}, "of_which_Kumagai_Oba_correction_eV": 0.168, "nearest_atoms": ["Ca 0.00 0.00 0.00", "O 0.42 1.77 -1.16", "O 2.02 -0.04 0.89", "O -2.24 -0.02 -0.04", "O -0.17 1.65 1.57", "O 0.39 -1.89 -1.27", "O -0.17 -1.72 1.54", "O -2.46 -0.02 2.27"], "next_state_found": {"method": "HSE06", "higher_by_eV": {"HSE06": 0.34}, "net_spin_μB": 2, "structure": "One Ca lies on a 4-fold site of Ga, with 4 O at 2.05 to 2.20 Å. Its largest moments, in μB, are 0.69 on O, 0.68 on O, 0.26 on O and 0.26 on O."}}, {"method": "HSE06", "charge": 0, "stable_for_fermi_levels_eV": [0.45, 0.77], "net_spin_μB": 1, "structure": "One Ca lies on a 6-fold site of Ga, with 6 O at 2.14 to 2.32 Å. Its largest moments, in μB, are 0.85 on O.", "energy_eV": {"HSE06": 1966.97}, "of_which_Kumagai_Oba_correction_eV": 0, "nearest_atoms": ["Ca 0.00 0.00 0.00", "O -2.11 -0.04 -0.36", "O 0.50 1.74 -1.22", "O 2.08 -0.06 0.84", "O -0.11 1.66 1.53", "O -0.11 -1.74 1.51", "O 0.41 -1.86 -1.32"]}, {"method": "HSE06", "charge": -1, "stable_for_fermi_levels_eV": [0.77, 4.18], "net_spin_μB": 0, "structure": "One Ca lies on a 6-fold site of Ga, with 6 O at 2.16 to 2.31 Å.", "energy_eV": {"HSE06": 1967.736}, "of_which_Kumagai_Oba_correction_eV": 0.123, "nearest_atoms": ["Ca 0.00 0.00 0.00", "O -2.13 0.00 -0.31", "O 0.49 -1.78 -1.19", "O 0.50 1.78 -1.20", "O 2.08 0.00 0.89", "O -0.12 1.69 1.56", "O -0.11 -1.70 1.57"]}], "search": {"charges_tried": [-3, -2, -1, 0, 1, 2], "r2SCAN_relaxations_in_the_small_cell": 365, "r2SCAN_relaxations_in_the_main_cell": 18, "HSE06_relaxations": 16}, "host_crystal": {"lattice": "relaxed in r²SCAN", "primitive_cell_Å": ["0.0000 3.0389 0.0000", "-1.3883 0.0000 5.6397", "6.1273 -1.5195 0.0024"], "atoms_Å": ["Ga 0.7000 0.0000 1.6630", "Ga 4.0390 1.5195 3.9792", "Ga 3.9246 0.0000 1.0480", "Ga 0.8144 1.5195 4.5941", "O 1.1667 0.0000 3.4363", "O 3.5723 1.5195 2.2059", "O 2.0360 0.0000 0.3591", "O 2.7030 1.5195 5.2830", "O 5.0319 0.0000 4.2674", "O -0.2929 1.5195 1.3748"], "static_permittivity_in_r2SCAN_xx_yy_zz": [10.2, 10.4, 12.2], "supercells": {"small": {"atoms": 80, "nearest_image_Å": 9.5}, "main": {"atoms": 170, "nearest_image_Å": 12.6, "matrix": [[-2, -2, -1], [-4, 1, 0], [1, -1, -2]], "k_point": [0.23, -0.188, -0.083]}, "large": {"atoms": 340, "nearest_image_Å": 16.3}}}, "notes_on_the_results": {"notes_with_values_in_HSE06_unless_they_name_another_method": ["In HSE06 the host traps a hole by itself, 0.24 eV from the band's edge, so a further one that a defect holds no more than 0.05 eV deeper isn't counted."]}, "run_times": ["search of many r²SCAN relaxations, four at a time, in the small cell, 6 runs (80 atoms): 656 to 1,930 s each on 16 vCPUs (AMD EPYC).", "r²SCAN relaxation, in the main cell, 19 runs: 52 to 356 s each on 8 vCPUs (AMD EPYC).", "HSE06 band edges, in the primitive cell (10 atoms): 16 s on 32 vCPUs (AMD EPYC).", "r²SCAN band edges, in the primitive cell, 2 runs (10 atoms): 4 to 44 s each on 32 vCPUs (AMD EPYC).", "HSE06 relaxation, in the main cell, 17 runs: 6 to 29 s each on one H100.", "r²SCAN relaxation, in the large cell: 58 s on 32 vCPUs (AMD EPYC).", "r²SCAN relaxation, in the large cell, 4 runs: 7 to 18 s each on one H100.", "PBE0 relaxation, in the main cell, 5 runs: 6 to 12 s each on one H100.", "PBE0 band edges, in the primitive cell (10 atoms): 13 s on 32 vCPUs (AMD EPYC)."]}